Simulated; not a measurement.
{"formula": "K2CdZrSe4", "space_group": "P2/m", "property": "band gap", "method": {"name": "HSE06, without phonons or spin–orbit coupling, but for the values that name the coupling", "program": "dft", "known_error": "In our tests on 150 semiconductors to which it gave 1 to 4 eV, HSE06 missed the measured gap by 0.3 eV on average, and was up to about 1 eV too narrow in ionic ones."}, "notes": ["Coordinates of k are in the reciprocal axes of the conventional cell."], "values": {"band_gap_eV": 1.23, "gap_type": "indirect", "valence_top_at": "zone-boundary point k = (0.5, 0, 0)", "conduction_bottom_at": "Γ", "least_direct_gap_eV": 1.37, "least_direct_gap_at": "zone-boundary point k = (0.5, 0, −0.5)", "band_gap_with_spin_orbit_eV": 1.22}, "structure": {"cell": {"a": 7.153, "b": 4.006, "c": 7.858, "beta": 108.21}, "sites": [["K", "1a", 0, 0, 0], ["K", "1e", 0.5, 0.5, 0], ["Cd", "1f", 0, 0.5, 0.5], ["Zr", "1g", 0.5, 0, 0.5], ["Se", "2m", 0.244, 0, 0.6941], ["Se", "2n", 0.2845, 0.5, 0.2944]], "relaxed_in": "r²SCAN+rVV10", "starting_structure": "a calculated one from the Alexandria database"}, "ground_state": {"method": "r²SCAN+rVV10", "program": "dft", "energy_above_hull_meV_per_atom": 18, "band_gap_eV": 0.81, "magnetic_order": "none"}, "notes_on_the_results": {"notes": ["The gap with spin–orbit coupling is HSE06's, less the 0.01 eV that the coupling takes from the gap in r²SCAN on this structure."]}, "run_times": {"this_property": ["HSE06 single point with band energies (8 atoms, 72 k-points, bands at 7 k-points): 32 s on 16 vCPUs (Intel Xeon).", "r²SCAN single point, 2 runs (8 atoms): 9 s (48 k-points) and 28 s (180 k-points) on 4 vCPUs (Intel Xeon).", "r²SCAN single point with band energies (8 atoms, 120 k-points, bands at 192 k-points): 8 s on 16 vCPUs (AMD EPYC).", "r²SCAN single point with band energies (8 atoms, 120 k-points, bands at 35 k-points): 26 s on 4 vCPUs (Intel Xeon).", "r²SCAN+SOC single point with band energies (8 atoms, 72 k-points, with a search for the band edges over many further k-points): 15 s on 16 vCPUs (Intel Xeon).", "Together these used 19 vCPU-minutes.", "Of these, the runs added for a study of the band edges with spin–orbit coupling (methods run: r²SCAN, r²SCAN+SOC) used 10 vCPU-minutes.", "A calculation may also rest on runs that weren't added for it."]}}